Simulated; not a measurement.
{"formula": "Sr2Cu3O4Br2", "space_group": "I4/mmm", "property": "dielectric response", "method": {"name": "PBEsol+U (U = 7 eV on Cu) perturbation theory, at 0 K, in its magnetic order and averaged over that order's domains", "program": "dft", "known_error": "In our tests of PBEsol on magnetic insulators, nearly all with a U, the electronic permittivity was typically 17% above the measured one (17 crystals, whose mean errors ran from 5 to 40%), and the static one typically 15% off, mostly too high, and at worst by about 43% (19, many measured at room temperature)."}, "notes": ["The indices and the reflectance, at normal incidence, hold well below the gap and above the vibrations, and the polarisability is by Clausius and Mossotti's relation. A single permittivity is a mean over directions, and the single index and the reflectance follow from the mean electronic permittivity. The principal indices are listed lowest first, and the birefringence is their spread.", "Tensors have x along a and y in the plane of a and b, and a Born tensor is that of the atom at its site's listed position, with a row for each direction of the field. An element's sites are numbered in the structure's order.", "The listed frequencies are harmonic, at Γ and transverse, with each degenerate set given once. Stability away from Γ wasn't calculated.", "The remaining notes are on the crystal's structure and ground state.", "r²SCAN can choose the wrong magnetic order, or give one to a crystal that really has none."], "caution": "Some of these results are doubtful; see the notes after them.", "structure": {"cell": {"a": 5.47, "c": 13.479}, "sites": [["Sr", "4e", 0, 0, 0.3705], ["Cu", "2a", 0, 0, 0], ["Cu", "4c", 0, 0.5, 0], ["O", "8h", 0.251, 0.251, 0], ["Br", "4d", 0, 0.5, 0.25]], "relaxed_in": "r²SCAN", "starting_structure": "a measured one from the Crystallography Open Database"}, "values": {"static_permittivity": 10.1, "electronic_permittivity": 5.12, "ionic_permittivity": 5.0, "refractive_index": 2.26, "principal_refractive_indices": [1.898, 2.424, 2.424], "birefringence": 0.526, "reflectance_below_the_gap": 0.15, "electronic_polarisability_Å3_per_formula_unit": 27.2, "static_permittivity_tensor": [[10.3, 0, 0], [0, 10.3, 0], [0, 0, 9.77]], "electronic_permittivity_tensor": [[5.88, 0, 0], [0, 5.88, 0], [0, 0, 3.6]], "born_charges_e": [{"site": "Sr", "mean": 2.55, "tensor": [[2.56, 0, 0], [0, 2.56, 0], [0, 0, 2.52]]}, {"site": "Cu1", "mean": 1.74, "tensor": [[2.35, 0, 0], [0, 2.35, 0], [0, 0, 0.51]]}, {"site": "Cu2", "mean": 2.06, "tensor": [[2.43, 0, 0], [0, 2.75, 0], [0, 0, 1.0]]}, {"site": "O", "mean": -2.11, "tensor": [[-2.56, 0.43, 0], [0.43, -2.56, 0], [0, 0, -1.22]]}, {"site": "Br", "mean": -1.25, "tensor": [[-1.21, 0, 0], [0, -1.21, 0], [0, 0, -1.32]]}], "infrared_active_frequencies_cm-1": [77, 84, 105, 130, 141, 228, 289, 308, 466, 580], "permittivity_that_each_adds": [1.08, 0.14, 0.09, 0.47, 1.47, 0.0, 0.41, 0.09, 0.78, 0.46], "other_optical_frequencies_cm-1": [79, 87, 127, 138, 171, 178, 191, 290, 435, 531, 599], "highest_polar_longitudinal_frequency_cm-1": 625}, "ground_state": {"method": "r²SCAN", "program": "dft", "energy_above_hull_meV_per_atom": 10, "magnetic_order": "ferrimagnetic", "kind_of_order_is_decided_in_this_method": false}, "notes_on_the_results": {"notes": ["In r²SCAN the gap is under 0.3 eV, so the crystal was relaxed again in PBEsol+U, with a U of 7 eV on Cu. These results are for that crystal, and the structure that is given is the one from which it began. The new cell is 2.4% smaller, and its gap on the k-mesh is 0.40 eV.", "The k-mesh may be coarse for the vibrations. It wasn't refined further, since a small error in their forces would change the static permittivity by under 4%.", "Of the 5.00 that the ions add to the mean permittivity, 1.47 comes from the vibration at 141 cm⁻¹ (kinetic energy 67% Sr, 18% Cu and 10% Br), 1.08 from that at 77 cm⁻¹ (63% Cu and 37% Br) and 0.78 from that at 466 cm⁻¹ (73% O and 27% Cu). The polar vibrations' mean frequency, weighted by what each adds and taken over inverse squares, is 124 cm⁻¹.", "The lowest optical vibration's kinetic energy is 63% Cu and 37% Br, and the highest one's 100% O.", "With so narrow a gap the electronic permittivity can be far off.", "The structure's symmetry forbids piezoelectricity.", "The remaining notes are on the crystal's structure and ground state.", "The magnetic order is undecided, since the lowest states are too close to rank with confidence.", "Without a U, the gap in r²SCAN of a compound with moments on an open d shell can be several times too narrow."]}, "run_times": {"this_property": ["PBEsol+U single point, 6 runs (11 atoms, spin-polarised): from 8 s (32 k-points, light settings) to 23 s (256 k-points) on 4 vCPUs (AMD EPYC), summing to 87 s.", "PBEsol+U search for the lowest filling of the orbitals, 2 runs (11 atoms, 16 k-points, spin-polarised, light settings): 5 to 9 s each on 4 vCPUs (AMD EPYC).", "PBEsol+U relaxation (11 atoms, 147 k-points, spin-polarised, 5 steps): 15 s on 16 vCPUs (AMD EPYC).", "PBEsol+U single point with band energies (11 atoms, 200 k-points, bands at 112 k-points, spin-polarised): 14 s on 16 vCPUs (AMD EPYC).", "PBEsol+U single point with band energies (11 atoms, 200 k-points, bands at 45 k-points, spin-polarised): 31 s on 4 vCPUs (AMD EPYC).", "PBEsol+U DFPT Γ-point phonons, permittivity and Born charges with their ground state (11 atoms, 75 k-points, further k-points of its own for the field's response, spin-polarised): 1.8 min on 16 vCPUs (AMD EPYC).", "Together these used 45 vCPU-minutes."]}}